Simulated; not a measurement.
{"formula": "RbAg2SbS4", "space_group": "P3_221", "property": "the gap, split-off energies, and Rashba and valley splittings of an insulator", "method": {"name": "a study of the band edges with spin–orbit coupling, starting from the crystal as relaxed in r²SCAN+rVV10", "program": "dft", "settings": {"functional": "r2SCAN"}, "run_in": "r²SCAN with spin–orbit coupling", "as_run": ["The DFT code calculated the crystal again in r²SCAN with spin–orbit coupling, self-consistently and with no atom moved."], "in_general": "The DFT code finds the band edges self-consistently with spin–orbit coupling, on the ground state's structure. A Rashba or other linear coefficient is half the slope at which the spins' branches part, from where time reversal joins them. In r²SCAN, split-off energies lie typically 5% under the measurements in Carrier and Wei (arXiv:cond-mat/0403409). One giant Rashba splitting matches Sakano's photoemission (arXiv:1205.3005). The gaps are too narrow. The DFT code gives the levels and spins. Our own scripts take their differences and slopes, and take the crystal field out of a split-off energy by Hopfield's model."}, "notes": ["The DFT code calculated the crystal again in r²SCAN with spin–orbit coupling, self-consistently and with no atom moved."], "structure": {"cell": {"a": 6.617, "c": 16.616}, "sites": [["Rb", "3a", 0.4462, 0, "2/3"], ["Ag", "6c", 0.0952, 0.3912, 0.5719], ["Sb", "3b", 0.2795, 0, "1/6"], ["S", "6c", 0.0189, 0.4969, 0.948], ["S", "6c", 0.0948, 0.7605, 0.5071]], "relaxed_in": "r²SCAN+rVV10", "starting_structure": "a measured one from the Crystallography Open Database"}, "values": {"band_gap_with_spin–orbit_coupling_in_r²SCAN_in_eV": 1.05, "split-off_energy_of_the_valence_edge_in_r²SCAN_in_eV": null, "spin_splitting_at_the_valence_edge_in_r²SCAN_in_meV": 0, "linear_coefficient_of_the_valence_edge's_spin_splitting_in_r²SCAN_in_eV_Å": 0.05, "share_of_Rashba's_pattern_in_the_valence_edge's_spins_in_r²SCAN_in_%": 0, "share_of_the_valence_edge's_spins_on_one_axis_in_r²SCAN_in_%": 97, "overall_share_of_the_valence_edge's_spins_on_one_axis_in_r²SCAN_in_%": 97, "split-off_energy_of_the_conduction_edge_in_r²SCAN_in_eV": null, "spin_splitting_at_the_conduction_edge_in_r²SCAN_in_meV": 0, "linear_coefficient_of_the_conduction_edge's_spin_splitting_in_r²SCAN_in_eV_Å": 0.02, "share_of_Rashba's_pattern_in_the_conduction_edge's_spins_in_r²SCAN_in_%": 0, "share_of_the_conduction_edge's_spins_on_one_axis_in_r²SCAN_in_%": null, "overall_share_of_the_conduction_edge's_spins_on_one_axis_in_r²SCAN_in_%": null, "valley_splitting_of_the_valence_edge_in_r²SCAN_in_meV": 0}, "notes_on_the_results": {"notes": ["Band gap with the coupling: 1.05 eV, indirect, from A to Γ, against 1.05 eV without it.", "Without the coupling, neither edge is a threefold level that lies clear of the other bands, so no split-off energy is given.", "Spins at the valence edge: the band's two branches lie within 1 meV of each other. Near A they part by 2αk, with a linear coefficient α of 0.05 eV Å along [0 0 1] and next to nothing across it. The spins keep mostly to one axis, along [0 0 1]. Their component along it makes up 97% of their squared length, with each direction of k weighted by its splitting squared. Rashba's pattern makes up 0% of the spins' squared length, with the same weights.", "Spins at the conduction edge: the band's two branches lie within 1 meV of each other. Near Γ they have no splitting that is linear in k, or one with a coefficient under 0.05 eV Å. The fit gives about 0.022, which is too small for this tool to resolve."]}, "run_times": {"this_calculation": ["r²SCAN single point, 2 runs (24 atoms): 26 s (36 k-points) and 47 s (72 k-points) on 4 vCPUs (AMD EPYC).", "r²SCAN single point with band energies, 2 runs (24 atoms, 36 k-points): 20 s (bands at 18 k-points) and 55 s (bands at 33 k-points) on 16 vCPUs.", "r²SCAN single point with band energies, 3 runs (24 atoms, 36 k-points, bands at 6 k-points): 30 to 36 s each on 4 vCPUs (AMD EPYC), summing to 1.7 min.", "r²SCAN+SOC single point with band energies (24 atoms, 36 k-points, with a search for the band edges over many further k-points): 3.2 min on 16 vCPUs (Intel Xeon).", "Together these used 84 vCPU-minutes."]}}